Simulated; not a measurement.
{"formula": "Cs4RbCuSb2", "space_group": "R-3m", "property": "relaxed structure and formation energy", "method": {"name": "r²SCAN+rVV10", "program": "dft"}, "notes": ["A learned potential took the relaxation's first steps, and DFT finished it. No distortion of lower symmetry was looked for, except any that an order of spins or orbitals brings, so the crystal may be unstable against one.", "The values with spin–orbit coupling rest on a further run, with no atom moved. All the others leave it out.", "The hull is built from a list of measured and predicted phases of these elements, in the same method. Most of those were relaxed by a learned potential and then loosely by DFT, which in a few left the potential's cell as it was.", "In our tests the cohesive energies of 22 transition metals missed by 0.4 eV per atom on average, and a compound carries its elements' errors in proportion.", "A label such as Cs1 counts that element's sites, in the structure's order.", "The formation energy is relative to bcc Cs, bcc Rb, fcc Cu and rhombohedral Sb.", "Our list of phases has no other structure of this formula, so none was compared.", "Without spin–orbit coupling, a narrow gap in r²SCAN+rVV10 of a compound of Sb, Te, Hg or Tl can be too wide as well as too narrow."], "values": {"formation_energy_eV_per_atom": -0.485, "energy_above_hull_meV_per_atom": 32, "cohesive_energy_eV_per_atom": 2.19, "band_gap_eV": 1.17, "gap_is_direct": false, "least_direct_gap_eV": 1.51, "density_g_per_cm3": 4.5, "volume_Å3_per_atom": 42.62, "magnetic_order": "none", "formation_energy_with_spin_orbit_eV_per_atom": -0.486, "band_gap_with_spin_orbit_eV": 1.15, "least_direct_gap_with_spin_orbit_eV": 1.4, "dimensions_of_bonding": 3, "is_polar": false, "nearest_neighbours_Å": {"Cu–Sb": 2.48, "Cs–Cu": 3.74, "Cs–Sb": 3.79, "Cs–Rb": 3.94}, "neighbours": {"Cs1": "3 Cu at 3.74 Å, 7 Cs (3 at 3.94, 1 at 4.13 and 3 at 4.58 Å), 3 Sb at 4.09 Å and 1 Rb at 4.15 Å [3 more Sb at 4.86 Å]", "Cs2": "4 Sb (1 at 3.79 and 3 at 3.80 Å), 3 Rb at 3.94 Å and 7 Cs (1 at 4.13, 3 at 4.58 and 3 at 4.65 Å)", "Rb": "8 Cs (6 at 3.94 and 2 at 4.15 Å) and 6 Sb at 4.37 Å", "Cu": "2 Sb at 2.48 Å (180° apart) and 6 Cs at 3.74 Å", "Sb": "1 Cu at 2.48 Å, 7 Cs (1 at 3.79, 3 at 3.80 and 3 at 4.09 Å) and 3 Rb at 4.37 Å [3 more Cs at 4.86 Å]"}, "lowest_mixture_of_other_formulas": [{"formula": "Cs3Rb2CuSb2", "space_group": "R-3m", "share_of_atoms": 0.5, "formation_energy_eV_per_atom": -0.515, "structure_is_from": "OQMD"}, {"formula": "Cs3Sb", "space_group": "Pmmn", "share_of_atoms": 0.25, "formation_energy_eV_per_atom": -0.578, "structure_is_from": "our own calculations"}, {"formula": "Cs2Sb", "space_group": "Pnma", "share_of_atoms": 0.188, "formation_energy_eV_per_atom": -0.616, "structure_is_from": "the Materials Project"}, {"formula": "Cu", "share_of_atoms": 0.062}], "energy_above_that_mixture_meV_per_atom": 32}, "structure": {"cell": {"a": 6.371, "c": 29.098}, "sites": [["Cs", "6c", 0, 0, 0.1426], ["Cs", "6c", 0, 0, 0.2844], ["Rb", "3a", 0, 0, 0], ["Cu", "3b", 0, 0, 0.5], ["Sb", "6c", 0, 0, 0.4147]], "relaxed_in": "r²SCAN+rVV10", "before_relaxation": {"source": "a calculated one from the Open Quantum Materials Database", "space_group": "R-3m", "cell": {"a": 6.486, "c": 29.803}, "sites": [["Cs", "6c", 0, 0, 0.1394], ["Cs", "6c", 0, 0, 0.284], ["Rb", "3a", 0, 0, 0], ["Cu", "3b", 0, 0, 0.5], ["Sb", "6c", 0, 0, 0.415]]}}, "notes_on_the_results": {"notes": ["No moments survive from a start with parallel spins.", "The band gap is indirect, from the zone-boundary point k = (0.5, 0, 0.5) to Γ. The least direct gap lies at Γ. Here k is in the reciprocal axes of the conventional cell."], "on_the_method": {"known_error": "On compounds with a large volume per atom in our tests, it missed measured formation enthalpies by 0.06 eV per atom and volumes by 1.7% on average. Its competing phases and elements may have used any of our builds. Put on one zero, their energies agreed within 0.13 meV per atom in nine of ten, but about one magnetic run in fifty ended in another state."}}, "run_times": {"relaxation_and_ground_state": ["The learned potential PET-MAD, first guess at the structure, which DFT may not use (8 atoms): 16 s on 4 vCPUs (AMD EPYC).", "r²SCAN+rVV10 single point, 2 runs (8 atoms): 4 s (25 k-points) and 12 s (36 k-points, spin-polarised) on 4 vCPUs (AMD EPYC).", "r²SCAN+rVV10 relaxation (8 atoms, 36 k-points, 6 steps): 10 s on 4 vCPUs (AMD EPYC).", "r²SCAN+rVV10 relaxation (8 atoms, 108 k-points, 3 steps): 5 s on 16 vCPUs (AMD EPYC).", "r²SCAN+rVV10 single point with band energies, 2 runs (8 atoms, 36 k-points): 6 s (bands at 19 k-points) and 11 s (bands at 40 k-points) on 4 vCPUs (AMD EPYC).", "r²SCAN+rVV10+SOC single point with band energies (8 atoms, 25 k-points, bands at 7 k-points): 5 s on 16 vCPUs (AMD EPYC).", "Together these used 6.6 vCPU-minutes."]}}